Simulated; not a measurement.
{"formula": "Sc5Pb3", "space_group": "P6_3/mcm", "property": "relaxed structure and ground state", "method": {"name": "vdW-DF3-opt2", "program": "VASP 6.6.1", "in_general": "The crystal is relaxed with density functional theory in VASP, a plane-wave PAW code, using vdW-DF3-opt2, a nonlocal van der Waals functional, with spin. DFT starts from a learned potential's guess (PET-MAD or PET-OMat) where that lies near the starting structure, and from the starting structure too where the guess goes far. A few collinear magnetic orders are tried wherever a moment survives, and the relaxation keeps the starting symmetry unless such an order lowers it. All this is at 0 K, for perfectly ordered crystals, without zero-point energy, spin–orbit coupling or a Hubbard U. VASP gives the energies, forces and stresses, and our own optimiser moves the atoms and the cell, with the stress corrected for the finite cutoff."}, "values": {"volume_Å3_per_atom": 23.85, "density_g_per_cm3": 7.37, "formation_energy_eV_per_atom": -0.507, "band_gap_eV": 0.0, "magnetic_order": "none"}, "structure": {"cell": {"a": 8.48, "c": 6.127}, "sites": [["Sc", "4d", "1/3", "2/3", 0], ["Sc", "6g", 0.2344, 0, 0.25], ["Pb", "6g", 0.6064, 0, 0.25]], "relaxed_in": "vdW-DF3-opt2", "starting_structure": "a measured one from the Crystallography Open Database", "before_relaxation": {"space_group": "P6_3/mcm", "cell": {"a": 8.467, "c": 6.158}, "sites": [["Sc", "4d", "1/3", "2/3", 0], ["Sc", "6g", 0.24, 0, 0.25], ["Pb", "6g", 0.606, 0, 0.25]]}}, "measured": ["Measured at an unlisted temperature: a = 8.467 Å and c = 6.158 Å (Jeitschko and Parthé, Acta Crystallographica 19, 275, 1965; COD 2310215). The relaxed volume is 0.2% smaller. In the measured cell, the relaxed fractional coordinates put every atom within 0.05 Å of its measured place."], "notes_on_the_results": {"notes": ["Relaxed Sc₅Pb₃: space group P6_3/mcm, 16 atoms in the primitive cell, 23.85 Å³ per atom, 7.37 g/cm³", "Neighbours: Sc1 has 6 Pb at 3.03 Å and 8 Sc (2 at 3.06 and 6 at 3.66 Å). Sc2 has 5 Pb (2 at 2.91, 1 at 3.15 and 2 at 3.35 Å) and 10 Sc (2 at 3.44, 4 at 3.65 and 4 at 3.66 Å). Pb has 9 Sc at 2.91 to 3.35 Å and 2 Pb at 3.56 Å.", "Formation energy: −0.507 eV per atom, from hcp Sc (space group P6_3/mmc) and fcc Pb (space group Fm-3m).", "Magnetism: no moments. No lower state came from starting with parallel or opposed spins.", "Band gap (vdW-DF3-opt2): none, so it is a metal. The density of states at the Fermi level, averaged over about 0.1 eV, is 0.70 per eV per atom."]}, "run_times": {"this_calculation": ["The learned potential PET-MAD, first guess at the structure, which DFT may not use (16 atoms): 13 s on 4 vCPUs (AMD EPYC).", "VASP, vdW-DF3-opt2 single point, 10 runs (16 atoms): from 84 s (80 k-points, light settings) to 9.8 min (80 k-points, spin-polarised, light settings) on 32 vCPUs, summing to 37 min.", "The learned potential PET-OMat, finite-difference Hessian to precondition DFT's relaxation (16 atoms): 9 s on 4 vCPUs (AMD EPYC).", "VASP, vdW-DF3-opt2 relaxation (16 atoms, 80 k-points, 4 steps): 5.8 min on 32 vCPUs (AMD EPYC).", "VASP, vdW-DF3-opt2 single point with band energies (16 atoms, 175 k-points, bands at 64 k-points): 7.8 min on 32 vCPUs (AMD EPYC).", "Together these used 27 vCPU-hours."]}}